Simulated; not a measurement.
{"series": "Added O atoms in amorphous In–Ga–Zn oxides with In:Ga = 5:1", "what_changes": "Zn's share of the cations, and the rate of cooling where the members' names differ in it", "about": "These values are gathered from the members' own records, and the series may have further members that aren't given here. A pair of members is compared in the methods that have both. The methods disagree on it if two put it in opposite orders, each by more than any stated margin, and it's otherwise too close to tell if one is within that margin. Signs are counted likewise. A percentage is null where the mean size is within the margin. Agreement between methods doesn't show that they're right.", "quantities": [{"quantity": "the mean over sites of the barrier of the lowest hop found at charge −2 (the spare oxide ion moves on), in eV", "methods_and_checks": ["Plane-wave PAW DFT in our DFT code, in periodic amorphous cells of about 72 metal atoms that a learned potential quenched and r²SCAN relaxed. r²SCAN found the structures, and the hybrids are single points there. DD-PBE0 has 1/ε∞ of exact exchange, and HISS is a double range-separated hybrid. Each site is an O that was chosen at random, apart from its cell's others. \"HSE06, relaxed\" is no single point, but has each structure converged again in HSE06. At each charge DFT relaxed starting structures about the site. Where a first round of those gave a form of the wanted sort, with an even number of electrons, a learned potential proposed more. The lowest form of that sort was taken, which needn't be the lowest in the cell. Where hops were searched, it then settled, step by step, into any lower minimum that it reaches with its charge kept, either over less than 0.2 eV or, if that minimum is no hop away, by a way no higher than its lowest hop. The film wasn't annealed about it. At −2 the added O is an oxide ion like the rest, and is taken to be the one that is left over when all O are matched to the perfect film's sites by the least movement. At 0 two O are bonded, as a peroxide. The first starts lay within about 3.5 Å of the chosen O, and were followed wherever they relaxed to. The charge −1, which has one hole within 4.2 Å of the added O, was searched from their forms. A single hole counts as trapped if two atoms have at least 0.45 of its spin in r²SCAN, by Hirshfeld's moments. r²SCAN tends to spread a hole, and to distort the film too little about it. It may find none where a hybrid would, and the hybrids' single points may bind one too weakly. That, or a missed form, would make the correlation energy U too low. So a hole was also relaxed in HSE06 directly, with the metals pushed back from one O near the defect, and the spin set there. It began from r²SCAN's lowest minimum, or from the form with no hole, and r²SCAN's starts may include its result. In \"HSE06, relaxed\", levels and comparisons between sites take the lower of the two forms, unless that hole went over 4.2 Å away. Where it's over 0.1 eV the lower, those comparisons leave out the other methods' values that involve this charge, as a film's means always do. They leave out those values in every method where HSE06's hole didn't stay at the defect, and r²SCAN's lies over 0.2 eV above one that spread or went elsewhere. A hop moves the defect by over 1.5 Å, or changes which anions are bonded to each other. It keeps its charge all the way, and in r²SCAN has a barrier back of at least 0.15 eV. Ways on which the charge leaves for a band weren't aimed at, and don't count. An oxide ion often moves by pushing on the next, so any O within 3 Å of it may make that move. But where the spare's own place moves no more than 1.5 Å, it's called a rearrangement, and isn't ranked among the ion's hops. A peroxide's paths were searched without spin, so a lower one on which its two holes part would be missed. A hop's barrier is r²SCAN's highest saddle over the start, with no zero-point energy or correction for images. Where it has several, those within 0.1 eV of that one were tested too, and some lower ones, as where its prefactor is large. So was every saddle at which a peroxide's bond is over 1.6 Å long, or shared with a third O, as the hybrids raise those. Its rate adds the waiting time over any of them that lengthens the wait by a quarter or more in some method. An untested one may still be the slowest. A rate is along that one way, and counts no time in any minimum but the start. A hop's end may fall further. A single hop may be undone, so these aren't the activation energies of diffusion. A hop is a site's lowest of its sort in r²SCAN, even where the defect would sooner ionise. A site has no value where none of that sort was converged, and may have none where its search suggests a lower one, so those that have one needn't be typical. Nor has it one in a method in which the hop is shallow, with a filled level at its start or a counted saddle over the conduction edge or within 0.3 eV of it. Of a site's hops that end with the same sort of bonds among anions, only the lowest counts, and none does where a lower way was left unjoined. Two sites that lead to one form and hop count once. The methods share their sites, so they can agree on a difference that is only the sites' scatter. At 14 sites of seven such defects in two compositions, r²SCAN's search was repeated with about twice the starts and paths. Two, of F and Cl in an O's place, found lower starts and hadn't ended. Of the others' 14 lowest barriers, eight stayed within 0.05 eV, and six fell, by 3 to 23%, so a lower hop is often missed. Converged again in cells four times as large, in r²SCAN at the lower cutoff, 13 barriers moved by 0.06 eV (root mean square; 4% of their mean), and one of them by about 20%. Another, which moves 26 atoms, didn't converge there. At the same structures, 94 r²SCAN barriers, none of them O₂'s, differed in VASP by 0.05 eV (root mean square; 4% of their mean), and the oxide ion's by 9%. Against the RPA at the same structures, 131 barriers of F, Cl, N₂ and the oxide ion differed by 8% in r²SCAN, 4% in HSE06, 5% in DD-PBE0 and 14% in HISS (root mean squares, over their mean of 1.3 eV). But 31 of a peroxide were on average 5% under the RPA's in r²SCAN, and 28% over it in HSE06, 33% in DD-PBE0 and 55% in HISS. These defects' prefactors weren't tested, and nor was the harmonic approximation. We know of no measured barrier or rate that is surely this defect's, so these values are unchecked."], "members": [{"member": "In:Ga:Zn = 5:1:3, cooled at 10 K/ps", "note": "Over 10 of 12 sites, with a standard error of about 0.06. At 7 of them, in some method and with electrons at the conduction edge, the defect may sooner change its charge.", "r²SCAN": 0.92, "HSE06": 0.97, "DD-PBE0": 0.97, "HISS": 1.05, "HSE06, relaxed": 0.97}, {"member": "In:Ga:Zn = 5:1:6, cooled at 10 K/ps", "note": "Over 11 of 14 sites, with a standard error of about 0.10. At 2 of them, in some method and with electrons at the conduction edge, the defect may sooner change its charge.", "r²SCAN": 0.71, "HSE06": 0.71, "DD-PBE0": 0.71, "HISS": 0.75}], "agreement": {"margin": 0.15, "all methods": {"on_each_member's_sign": {"agree": 2, "disagree": 0}, "on_each_pair's_order": {"agree": 1, "disagree": 0}}, "HSE06 against r²SCAN": {"on_each_member's_sign": {"agree": 2, "disagree": 0}, "on_each_pair's_order": {"agree": 1, "disagree": 0}, "mean_difference": 0.025, "mean_absolute_difference_as_percent_of_the_mean_size": 3.1, "mean_absolute_difference_in_changes_between_members_as_percent_of_their_mean_size": 23.8}, "DD-PBE0 against r²SCAN": {"on_each_member's_sign": {"agree": 2, "disagree": 0}, "on_each_pair's_order": {"agree": 1, "disagree": 0}, "mean_difference": 0.025, "mean_absolute_difference_as_percent_of_the_mean_size": 3.1, "mean_absolute_difference_in_changes_between_members_as_percent_of_their_mean_size": 23.8}, "HISS against r²SCAN": {"on_each_member's_sign": {"agree": 2, "disagree": 0}, "on_each_pair's_order": {"agree": 1, "disagree": 0}, "mean_difference": 0.085, "mean_absolute_difference_as_percent_of_the_mean_size": 10.4, "mean_absolute_difference_in_changes_between_members_as_percent_of_their_mean_size": 42.9}}}, {"quantity": "the mean over sites of log10 of the rate per second of the lowest hop found at charge −2 (the spare oxide ion moves on), at 400 °C", "methods_and_checks": ["Plane-wave PAW DFT in our DFT code, in periodic amorphous cells of about 72 metal atoms that a learned potential quenched and r²SCAN relaxed. r²SCAN found the structures, and the hybrids are single points there. DD-PBE0 has 1/ε∞ of exact exchange, and HISS is a double range-separated hybrid. Each site is an O that was chosen at random, apart from its cell's others. \"HSE06, relaxed\" is no single point, but has each structure converged again in HSE06. At each charge DFT relaxed starting structures about the site. Where a first round of those gave a form of the wanted sort, with an even number of electrons, a learned potential proposed more. The lowest form of that sort was taken, which needn't be the lowest in the cell. Where hops were searched, it then settled, step by step, into any lower minimum that it reaches with its charge kept, either over less than 0.2 eV or, if that minimum is no hop away, by a way no higher than its lowest hop. The film wasn't annealed about it. At −2 the added O is an oxide ion like the rest, and is taken to be the one that is left over when all O are matched to the perfect film's sites by the least movement. At 0 two O are bonded, as a peroxide. The first starts lay within about 3.5 Å of the chosen O, and were followed wherever they relaxed to. The charge −1, which has one hole within 4.2 Å of the added O, was searched from their forms. A single hole counts as trapped if two atoms have at least 0.45 of its spin in r²SCAN, by Hirshfeld's moments. r²SCAN tends to spread a hole, and to distort the film too little about it. It may find none where a hybrid would, and the hybrids' single points may bind one too weakly. That, or a missed form, would make the correlation energy U too low. So a hole was also relaxed in HSE06 directly, with the metals pushed back from one O near the defect, and the spin set there. It began from r²SCAN's lowest minimum, or from the form with no hole, and r²SCAN's starts may include its result. In \"HSE06, relaxed\", levels and comparisons between sites take the lower of the two forms, unless that hole went over 4.2 Å away. Where it's over 0.1 eV the lower, those comparisons leave out the other methods' values that involve this charge, as a film's means always do. They leave out those values in every method where HSE06's hole didn't stay at the defect, and r²SCAN's lies over 0.2 eV above one that spread or went elsewhere. A hop moves the defect by over 1.5 Å, or changes which anions are bonded to each other. It keeps its charge all the way, and in r²SCAN has a barrier back of at least 0.15 eV. Ways on which the charge leaves for a band weren't aimed at, and don't count. An oxide ion often moves by pushing on the next, so any O within 3 Å of it may make that move. But where the spare's own place moves no more than 1.5 Å, it's called a rearrangement, and isn't ranked among the ion's hops. A peroxide's paths were searched without spin, so a lower one on which its two holes part would be missed. A hop's barrier is r²SCAN's highest saddle over the start, with no zero-point energy or correction for images. Where it has several, those within 0.1 eV of that one were tested too, and some lower ones, as where its prefactor is large. So was every saddle at which a peroxide's bond is over 1.6 Å long, or shared with a third O, as the hybrids raise those. Its rate adds the waiting time over any of them that lengthens the wait by a quarter or more in some method. An untested one may still be the slowest. A rate is along that one way, and counts no time in any minimum but the start. A hop's end may fall further. A single hop may be undone, so these aren't the activation energies of diffusion. A hop is a site's lowest of its sort in r²SCAN, even where the defect would sooner ionise. A site has no value where none of that sort was converged, and may have none where its search suggests a lower one, so those that have one needn't be typical. Nor has it one in a method in which the hop is shallow, with a filled level at its start or a counted saddle over the conduction edge or within 0.3 eV of it. Of a site's hops that end with the same sort of bonds among anions, only the lowest counts, and none does where a lower way was left unjoined. Rates are from harmonic transition-state theory with quantum modes and no thermal expansion, times Skodje and Truhlar's tunnelling factor for a parabolic barrier. A prefactor is one saddle's rate divided by exp(−barrier/kT), so it includes the zero-point energy, which the barrier leaves out. Every method's rate has r²SCAN's prefactor, in which any other mode within 15 cm⁻¹ of zero counts as 15. Two sites that lead to one form and hop count once. The methods share their sites, so they can agree on a difference that is only the sites' scatter. At 14 sites of seven such defects in two compositions, r²SCAN's search was repeated with about twice the starts and paths. Two, of F and Cl in an O's place, found lower starts and hadn't ended. Of the others' 14 lowest barriers, eight stayed within 0.05 eV, and six fell, by 3 to 23%, so a lower hop is often missed. Converged again in cells four times as large, in r²SCAN at the lower cutoff, 13 barriers moved by 0.06 eV (root mean square; 4% of their mean), and one of them by about 20%. Another, which moves 26 atoms, didn't converge there. At the same structures, 94 r²SCAN barriers, none of them O₂'s, differed in VASP by 0.05 eV (root mean square; 4% of their mean), and the oxide ion's by 9%. Against the RPA at the same structures, 131 barriers of F, Cl, N₂ and the oxide ion differed by 8% in r²SCAN, 4% in HSE06, 5% in DD-PBE0 and 14% in HISS (root mean squares, over their mean of 1.3 eV). But 31 of a peroxide were on average 5% under the RPA's in r²SCAN, and 28% over it in HSE06, 33% in DD-PBE0 and 55% in HISS. These defects' prefactors weren't tested, and nor was the harmonic approximation. We know of no measured barrier or rate that is surely this defect's, so these values are unchecked."], "members": [{"member": "In:Ga:Zn = 5:1:3, cooled at 10 K/ps", "note": "Over 10 of 12 sites, with a standard error of about 0.37. At 7 of them, in some method and with electrons at the conduction edge, the defect may sooner change its charge.", "r²SCAN": 6.8, "HSE06": 6.4, "DD-PBE0": 6.4, "HISS": 5.8, "HSE06, relaxed": 6.4}, {"member": "In:Ga:Zn = 5:1:6, cooled at 10 K/ps", "note": "Over 11 of 14 sites, with a standard error of about 0.63. At 2 of them, in some method and with electrons at the conduction edge, the defect may sooner change its charge.", "r²SCAN": 7.3, "HSE06": 7.3, "DD-PBE0": 7.3, "HISS": 7.1}], "agreement": {"margin": 0.88, "all methods": {"on_each_member's_sign": {"agree": 2, "disagree": 0}, "on_each_pair's_order": {"agree": 0, "disagree": 0, "too_close_to_tell": 1}}, "HSE06 against r²SCAN": {"on_each_member's_sign": {"agree": 2, "disagree": 0}, "on_each_pair's_order": {"agree": 0, "disagree": 0, "too_close_to_tell": 1}, "mean_difference": -0.2, "mean_absolute_difference_as_percent_of_the_mean_size": 2.8, "mean_absolute_difference_in_changes_between_members_as_percent_of_their_mean_size": null}, "DD-PBE0 against r²SCAN": {"on_each_member's_sign": {"agree": 2, "disagree": 0}, "on_each_pair's_order": {"agree": 0, "disagree": 0, "too_close_to_tell": 1}, "mean_difference": -0.2, "mean_absolute_difference_as_percent_of_the_mean_size": 2.8, "mean_absolute_difference_in_changes_between_members_as_percent_of_their_mean_size": null}, "HISS against r²SCAN": {"on_each_member's_sign": {"agree": 2, "disagree": 0}, "on_each_pair's_order": {"agree": 0, "disagree": 0, "too_close_to_tell": 1}, "mean_difference": -0.6, "mean_absolute_difference_as_percent_of_the_mean_size": 8.5, "mean_absolute_difference_in_changes_between_members_as_percent_of_their_mean_size": null}}}, {"quantity": "the mean over sites of the barrier of the lowest hop found at charge 0 (the O–O bond passes to another pair of O), in eV", "methods_and_checks": ["Plane-wave PAW DFT in our DFT code, in periodic amorphous cells of about 72 metal atoms that a learned potential quenched and r²SCAN relaxed. r²SCAN found the structures, and the hybrids are single points there. DD-PBE0 has 1/ε∞ of exact exchange, and HISS is a double range-separated hybrid. Each site is an O that was chosen at random, apart from its cell's others. \"HSE06, relaxed\" is no single point, but has each structure converged again in HSE06. At each charge DFT relaxed starting structures about the site. Where a first round of those gave a form of the wanted sort, with an even number of electrons, a learned potential proposed more. The lowest form of that sort was taken, which needn't be the lowest in the cell. Where hops were searched, it then settled, step by step, into any lower minimum that it reaches with its charge kept, either over less than 0.2 eV or, if that minimum is no hop away, by a way no higher than its lowest hop. The film wasn't annealed about it. At −2 the added O is an oxide ion like the rest, and is taken to be the one that is left over when all O are matched to the perfect film's sites by the least movement. At 0 two O are bonded, as a peroxide. The first starts lay within about 3.5 Å of the chosen O, and were followed wherever they relaxed to. The charge −1, which has one hole within 4.2 Å of the added O, was searched from their forms. A single hole counts as trapped if two atoms have at least 0.45 of its spin in r²SCAN, by Hirshfeld's moments. r²SCAN tends to spread a hole, and to distort the film too little about it. It may find none where a hybrid would, and the hybrids' single points may bind one too weakly. That, or a missed form, would make the correlation energy U too low. So a hole was also relaxed in HSE06 directly, with the metals pushed back from one O near the defect, and the spin set there. It began from r²SCAN's lowest minimum, or from the form with no hole, and r²SCAN's starts may include its result. In \"HSE06, relaxed\", levels and comparisons between sites take the lower of the two forms, unless that hole went over 4.2 Å away. Where it's over 0.1 eV the lower, those comparisons leave out the other methods' values that involve this charge, as a film's means always do. They leave out those values in every method where HSE06's hole didn't stay at the defect, and r²SCAN's lies over 0.2 eV above one that spread or went elsewhere. A hop moves the defect by over 1.5 Å, or changes which anions are bonded to each other. It keeps its charge all the way, and in r²SCAN has a barrier back of at least 0.15 eV. Ways on which the charge leaves for a band weren't aimed at, and don't count. An oxide ion often moves by pushing on the next, so any O within 3 Å of it may make that move. But where the spare's own place moves no more than 1.5 Å, it's called a rearrangement, and isn't ranked among the ion's hops. A peroxide's paths were searched without spin, so a lower one on which its two holes part would be missed. A hop's barrier is r²SCAN's highest saddle over the start, with no zero-point energy or correction for images. Where it has several, those within 0.1 eV of that one were tested too, and some lower ones, as where its prefactor is large. So was every saddle at which a peroxide's bond is over 1.6 Å long, or shared with a third O, as the hybrids raise those. Its rate adds the waiting time over any of them that lengthens the wait by a quarter or more in some method. An untested one may still be the slowest. A rate is along that one way, and counts no time in any minimum but the start. A hop's end may fall further. A single hop may be undone, so these aren't the activation energies of diffusion. A hop is a site's lowest of its sort in r²SCAN, even where the defect would sooner ionise. A site has no value where none of that sort was converged, and may have none where its search suggests a lower one, so those that have one needn't be typical. Nor has it one in a method in which the hop is shallow, with a filled level at its start or a counted saddle over the conduction edge or within 0.3 eV of it. Of a site's hops that end with the same sort of bonds among anions, only the lowest counts, and none does where a lower way was left unjoined. Two sites that lead to one form and hop count once. The methods share their sites, so they can agree on a difference that is only the sites' scatter. At 14 sites of seven such defects in two compositions, r²SCAN's search was repeated with about twice the starts and paths. Two, of F and Cl in an O's place, found lower starts and hadn't ended. Of the others' 14 lowest barriers, eight stayed within 0.05 eV, and six fell, by 3 to 23%, so a lower hop is often missed. Converged again in cells four times as large, in r²SCAN at the lower cutoff, 13 barriers moved by 0.06 eV (root mean square; 4% of their mean), and one of them by about 20%. Another, which moves 26 atoms, didn't converge there. At the same structures, 94 r²SCAN barriers, none of them O₂'s, differed in VASP by 0.05 eV (root mean square; 4% of their mean), and the oxide ion's by 9%. Against the RPA at the same structures, 131 barriers of F, Cl, N₂ and the oxide ion differed by 8% in r²SCAN, 4% in HSE06, 5% in DD-PBE0 and 14% in HISS (root mean squares, over their mean of 1.3 eV). But 31 of a peroxide were on average 5% under the RPA's in r²SCAN, and 28% over it in HSE06, 33% in DD-PBE0 and 55% in HISS. These defects' prefactors weren't tested, and nor was the harmonic approximation. We know of no measured barrier or rate that is surely this defect's, so these values are unchecked."], "members": [{"member": "In:Ga:Zn = 5:1:3, cooled at 10 K/ps", "note": "Over 12 of 12 sites, with a standard error of about 0.08. At 12 of them, in some method and with electrons at the conduction edge, the defect may sooner change its charge.", "r²SCAN": 1.03, "HSE06": 1.44, "DD-PBE0": 1.46, "HISS": 1.76, "HSE06, relaxed": 1.44}, {"member": "In:Ga:Zn = 5:1:6, cooled at 10 K/ps", "note": "Over 14 of 14 sites, with a standard error of about 0.09. At 14 of them, in some method and with electrons at the conduction edge, the defect may sooner change its charge.", "r²SCAN": 1.07, "HSE06": 1.47, "DD-PBE0": 1.5, "HISS": 1.81, "HSE06, relaxed": 1.47}], "agreement": {"margin": 0.13, "all methods": {"on_each_member's_sign": {"agree": 2, "disagree": 0}, "on_each_pair's_order": {"agree": 0, "disagree": 0, "too_close_to_tell": 1}}, "HSE06 against r²SCAN": {"on_each_member's_sign": {"agree": 2, "disagree": 0}, "on_each_pair's_order": {"agree": 0, "disagree": 0, "too_close_to_tell": 1}, "mean_difference": 0.405, "mean_absolute_difference_as_percent_of_the_mean_size": 38.6, "mean_absolute_difference_in_changes_between_members_as_percent_of_their_mean_size": null}, "DD-PBE0 against r²SCAN": {"on_each_member's_sign": {"agree": 2, "disagree": 0}, "on_each_pair's_order": {"agree": 0, "disagree": 0, "too_close_to_tell": 1}, "mean_difference": 0.43, "mean_absolute_difference_as_percent_of_the_mean_size": 41.0, "mean_absolute_difference_in_changes_between_members_as_percent_of_their_mean_size": null}, "HISS against r²SCAN": {"on_each_member's_sign": {"agree": 2, "disagree": 0}, "on_each_pair's_order": {"agree": 0, "disagree": 0, "too_close_to_tell": 1}, "mean_difference": 0.735, "mean_absolute_difference_as_percent_of_the_mean_size": 70.0, "mean_absolute_difference_in_changes_between_members_as_percent_of_their_mean_size": null}, "HSE06, relaxed against r²SCAN": {"on_each_member's_sign": {"agree": 2, "disagree": 0}, "on_each_pair's_order": {"agree": 0, "disagree": 0, "too_close_to_tell": 1}, "mean_difference": 0.405, "mean_absolute_difference_as_percent_of_the_mean_size": 38.6, "mean_absolute_difference_in_changes_between_members_as_percent_of_their_mean_size": null}}}, {"quantity": "the mean over sites of log10 of the rate per second of the lowest hop found at charge 0 (the O–O bond passes to another pair of O), at 400 °C", "methods_and_checks": ["Plane-wave PAW DFT in our DFT code, in periodic amorphous cells of about 72 metal atoms that a learned potential quenched and r²SCAN relaxed. r²SCAN found the structures, and the hybrids are single points there. DD-PBE0 has 1/ε∞ of exact exchange, and HISS is a double range-separated hybrid. Each site is an O that was chosen at random, apart from its cell's others. \"HSE06, relaxed\" is no single point, but has each structure converged again in HSE06. At each charge DFT relaxed starting structures about the site. Where a first round of those gave a form of the wanted sort, with an even number of electrons, a learned potential proposed more. The lowest form of that sort was taken, which needn't be the lowest in the cell. Where hops were searched, it then settled, step by step, into any lower minimum that it reaches with its charge kept, either over less than 0.2 eV or, if that minimum is no hop away, by a way no higher than its lowest hop. The film wasn't annealed about it. At −2 the added O is an oxide ion like the rest, and is taken to be the one that is left over when all O are matched to the perfect film's sites by the least movement. At 0 two O are bonded, as a peroxide. The first starts lay within about 3.5 Å of the chosen O, and were followed wherever they relaxed to. The charge −1, which has one hole within 4.2 Å of the added O, was searched from their forms. A single hole counts as trapped if two atoms have at least 0.45 of its spin in r²SCAN, by Hirshfeld's moments. r²SCAN tends to spread a hole, and to distort the film too little about it. It may find none where a hybrid would, and the hybrids' single points may bind one too weakly. That, or a missed form, would make the correlation energy U too low. So a hole was also relaxed in HSE06 directly, with the metals pushed back from one O near the defect, and the spin set there. It began from r²SCAN's lowest minimum, or from the form with no hole, and r²SCAN's starts may include its result. In \"HSE06, relaxed\", levels and comparisons between sites take the lower of the two forms, unless that hole went over 4.2 Å away. Where it's over 0.1 eV the lower, those comparisons leave out the other methods' values that involve this charge, as a film's means always do. They leave out those values in every method where HSE06's hole didn't stay at the defect, and r²SCAN's lies over 0.2 eV above one that spread or went elsewhere. A hop moves the defect by over 1.5 Å, or changes which anions are bonded to each other. It keeps its charge all the way, and in r²SCAN has a barrier back of at least 0.15 eV. Ways on which the charge leaves for a band weren't aimed at, and don't count. An oxide ion often moves by pushing on the next, so any O within 3 Å of it may make that move. But where the spare's own place moves no more than 1.5 Å, it's called a rearrangement, and isn't ranked among the ion's hops. A peroxide's paths were searched without spin, so a lower one on which its two holes part would be missed. A hop's barrier is r²SCAN's highest saddle over the start, with no zero-point energy or correction for images. Where it has several, those within 0.1 eV of that one were tested too, and some lower ones, as where its prefactor is large. So was every saddle at which a peroxide's bond is over 1.6 Å long, or shared with a third O, as the hybrids raise those. Its rate adds the waiting time over any of them that lengthens the wait by a quarter or more in some method. An untested one may still be the slowest. A rate is along that one way, and counts no time in any minimum but the start. A hop's end may fall further. A single hop may be undone, so these aren't the activation energies of diffusion. A hop is a site's lowest of its sort in r²SCAN, even where the defect would sooner ionise. A site has no value where none of that sort was converged, and may have none where its search suggests a lower one, so those that have one needn't be typical. Nor has it one in a method in which the hop is shallow, with a filled level at its start or a counted saddle over the conduction edge or within 0.3 eV of it. Of a site's hops that end with the same sort of bonds among anions, only the lowest counts, and none does where a lower way was left unjoined. Rates are from harmonic transition-state theory with quantum modes and no thermal expansion, times Skodje and Truhlar's tunnelling factor for a parabolic barrier. A prefactor is one saddle's rate divided by exp(−barrier/kT), so it includes the zero-point energy, which the barrier leaves out. Every method's rate has r²SCAN's prefactor, in which any other mode within 15 cm⁻¹ of zero counts as 15. Two sites that lead to one form and hop count once. The methods share their sites, so they can agree on a difference that is only the sites' scatter. At 14 sites of seven such defects in two compositions, r²SCAN's search was repeated with about twice the starts and paths. Two, of F and Cl in an O's place, found lower starts and hadn't ended. Of the others' 14 lowest barriers, eight stayed within 0.05 eV, and six fell, by 3 to 23%, so a lower hop is often missed. Converged again in cells four times as large, in r²SCAN at the lower cutoff, 13 barriers moved by 0.06 eV (root mean square; 4% of their mean), and one of them by about 20%. Another, which moves 26 atoms, didn't converge there. At the same structures, 94 r²SCAN barriers, none of them O₂'s, differed in VASP by 0.05 eV (root mean square; 4% of their mean), and the oxide ion's by 9%. Against the RPA at the same structures, 131 barriers of F, Cl, N₂ and the oxide ion differed by 8% in r²SCAN, 4% in HSE06, 5% in DD-PBE0 and 14% in HISS (root mean squares, over their mean of 1.3 eV). But 31 of a peroxide were on average 5% under the RPA's in r²SCAN, and 28% over it in HSE06, 33% in DD-PBE0 and 55% in HISS. These defects' prefactors weren't tested, and nor was the harmonic approximation. We know of no measured barrier or rate that is surely this defect's, so these values are unchecked."], "members": [{"member": "In:Ga:Zn = 5:1:3, cooled at 10 K/ps", "note": "Over 12 of 12 sites, with a standard error of about 0.55. At 12 of them, in some method and with electrons at the conduction edge, the defect may sooner change its charge.", "r²SCAN": 5.4, "HSE06": 2.3, "DD-PBE0": 2.1, "HISS": -0.1, "HSE06, relaxed": 2.3}, {"member": "In:Ga:Zn = 5:1:6, cooled at 10 K/ps", "note": "Over 14 of 14 sites, with a standard error of about 0.59. At 14 of them, in some method and with electrons at the conduction edge, the defect may sooner change its charge.", "r²SCAN": 5.4, "HSE06": 2.3, "DD-PBE0": 2.1, "HISS": -0.2, "HSE06, relaxed": 2.3}], "agreement": {"margin": 0.84, "all methods": {"on_each_member's_sign": {"agree": 0, "disagree": 0, "too_close_to_tell": 2}, "on_each_pair's_order": {"agree": 0, "disagree": 0, "too_close_to_tell": 1}}, "HSE06 against r²SCAN": {"on_each_member's_sign": {"agree": 2, "disagree": 0}, "on_each_pair's_order": {"agree": 0, "disagree": 0, "too_close_to_tell": 1}, "mean_difference": -3.1, "mean_absolute_difference_as_percent_of_the_mean_size": 57.4, "mean_absolute_difference_in_changes_between_members_as_percent_of_their_mean_size": null}, "DD-PBE0 against r²SCAN": {"on_each_member's_sign": {"agree": 2, "disagree": 0}, "on_each_pair's_order": {"agree": 0, "disagree": 0, "too_close_to_tell": 1}, "mean_difference": -3.3, "mean_absolute_difference_as_percent_of_the_mean_size": 61.1, "mean_absolute_difference_in_changes_between_members_as_percent_of_their_mean_size": null}, "HISS against r²SCAN": {"on_each_member's_sign": {"agree": 0, "disagree": 0, "too_close_to_tell": 2}, "on_each_pair's_order": {"agree": 0, "disagree": 0, "too_close_to_tell": 1}, "mean_difference": -5.55, "mean_absolute_difference_as_percent_of_the_mean_size": 102.8, "mean_absolute_difference_in_changes_between_members_as_percent_of_their_mean_size": null}, "HSE06, relaxed against r²SCAN": {"on_each_member's_sign": {"agree": 2, "disagree": 0}, "on_each_pair's_order": {"agree": 0, "disagree": 0, "too_close_to_tell": 1}, "mean_difference": -3.1, "mean_absolute_difference_as_percent_of_the_mean_size": 57.4, "mean_absolute_difference_in_changes_between_members_as_percent_of_their_mean_size": null}}}, {"quantity": "the mean over sites of the level (0/−2) from the conduction edge, in eV", "methods_and_checks": ["Plane-wave PAW DFT in our DFT code, in periodic amorphous cells of about 72 metal atoms that a learned potential quenched and r²SCAN relaxed. r²SCAN found the structures, and the hybrids are single points there. DD-PBE0 has 1/ε∞ of exact exchange, and HISS is a double range-separated hybrid. Each site is an O that was chosen at random, apart from its cell's others. \"HSE06, relaxed\" is no single point, but has each structure converged again in HSE06. At each charge DFT relaxed starting structures about the site. Where a first round of those gave a form of the wanted sort, with an even number of electrons, a learned potential proposed more. The lowest form of that sort was taken, which needn't be the lowest in the cell. Where hops were searched, it then settled, step by step, into any lower minimum that it reaches with its charge kept, either over less than 0.2 eV or, if that minimum is no hop away, by a way no higher than its lowest hop. The film wasn't annealed about it. At −2 the added O is an oxide ion like the rest, and is taken to be the one that is left over when all O are matched to the perfect film's sites by the least movement. At 0 two O are bonded, as a peroxide. The first starts lay within about 3.5 Å of the chosen O, and were followed wherever they relaxed to. The charge −1, which has one hole within 4.2 Å of the added O, was searched from their forms. A single hole counts as trapped if two atoms have at least 0.45 of its spin in r²SCAN, by Hirshfeld's moments. r²SCAN tends to spread a hole, and to distort the film too little about it. It may find none where a hybrid would, and the hybrids' single points may bind one too weakly. That, or a missed form, would make the correlation energy U too low. So a hole was also relaxed in HSE06 directly, with the metals pushed back from one O near the defect, and the spin set there. It began from r²SCAN's lowest minimum, or from the form with no hole, and r²SCAN's starts may include its result. In \"HSE06, relaxed\", levels and comparisons between sites take the lower of the two forms, unless that hole went over 4.2 Å away. Where it's over 0.1 eV the lower, those comparisons leave out the other methods' values that involve this charge, as a film's means always do. They leave out those values in every method where HSE06's hole didn't stay at the defect, and r²SCAN's lies over 0.2 eV above one that spread or went elsewhere. A formation energy has the Fermi level at the same method's conduction edge, counts O from ½O₂ at rest, and has Kumagai and Oba's correction for a charge's images. A level (q/q′) is the Fermi level at which those charges' lowest forms tie. Unless they say otherwise, levels are counted from the same method's conduction edge in the perfect cell, with its atoms at rest, so a positive one is in the band. The valence edge is that cell's highest filled level, and a level under it means that the holes would rather be in the band. Two charges' forms may lie at different places, and what is calculated from both then includes the energy of that move. A site that has no such form, as one that traps nothing, has no value. Two sites that lead to one form count once. The methods share their sites, so they can agree on a difference that is only the sites' scatter. At 30 sites of ten such defects in three compositions, r²SCAN's search was repeated with up to twice the starts and other random shakes. Of their 55 forms, 51 kept their energy within 0.05 eV. The other four differed by 0.3 to 0.5 eV (20 to 35% of r²SCAN's mean gap), two each way, so a search can miss a lower form. In cells four times as large, relaxed again in r²SCAN at the lower cutoff and with no new search, 55 formation energies moved by 0.13 eV, and 39 levels by 0.12 (root mean squares; both about 9% of that gap). Those of charged added O, of two holes and of two trapped electrons moved by up to 0.5. At the same structures, 16 r²SCAN levels differed in VASP by 0.04 eV, and 47 formation energies by 0.08 (root mean squares; 3 and 6% of that gap). From each method's conduction edge, 27 two-electron levels of added O, and of N, F or Cl in an O's place, lay on average 0.60 eV higher in r²SCAN than in the RPA with G₀W₀'s edge, and 0.42 higher in HSE06 (20 and 14% of G₀W₀'s gap). DD-PBE0's and HISS's differed from the RPA's by 2 and 4% of it (root mean squares). No energy or level of this defect in an amorphous film was compared with a measurement, so those and their trends with composition are unchecked. We found no sound measured energy of a peroxide of In, Ga or Zn. In crystals, the enthalpies of making Li₂O₂, SrO₂ and BaO₂ from their metals' oxides and O₂ were compared with measured ones, at 298 K and with r²SCAN's harmonic modes. HSE06's were too high by 0.29 eV for each added O (a root mean square; 49% of their size), which misses our bar of 0.2 eV, DD-PBE0's by 49%, HISS's by 41% and r²SCAN's by 27%. HSE06's changes between metals were off by 17% of the measured changes, within our bar of 50%. HSE06's gap of amorphous InGaZnO₄ is 21% under measured ones, and DD-PBE0's and HISS's are 8 to 9% over."], "members": [{"member": "In:Ga:Zn = 5:1:3, cooled at 10 K/ps", "note": "Over 11 of 12 sites, with a standard error of about 0.03. Hops were searched at 12 sites, which lets a form settle lower.", "r²SCAN": -0.64, "HSE06": -0.76, "DD-PBE0": -1.08, "HISS": -1.17, "HSE06, relaxed": -0.79}, {"member": "In:Ga:Zn = 5:1:6, cooled at 10 K/ps", "note": "Over 13 of 14 sites, with a standard error of about 0.04. Hops were searched at 14 sites, which lets a form settle lower.", "r²SCAN": -0.55, "HSE06": -0.69, "DD-PBE0": -1.02, "HISS": -1.11, "HSE06, relaxed": -0.73}], "agreement": {"margin": 0.06, "all methods": {"on_each_member's_sign": {"agree": 2, "disagree": 0}, "on_each_pair's_order": {"agree": 0, "disagree": 0, "too_close_to_tell": 1}}, "HSE06 against r²SCAN": {"on_each_member's_sign": {"agree": 2, "disagree": 0}, "on_each_pair's_order": {"agree": 1, "disagree": 0}, "mean_difference": -0.13, "mean_absolute_difference_as_percent_of_the_mean_size": 21.8, "mean_absolute_difference_in_changes_between_members_as_percent_of_their_mean_size": 22.2}, "DD-PBE0 against r²SCAN": {"on_each_member's_sign": {"agree": 2, "disagree": 0}, "on_each_pair's_order": {"agree": 0, "disagree": 0, "too_close_to_tell": 1}, "mean_difference": -0.455, "mean_absolute_difference_as_percent_of_the_mean_size": 76.5, "mean_absolute_difference_in_changes_between_members_as_percent_of_their_mean_size": 33.3}, "HISS against r²SCAN": {"on_each_member's_sign": {"agree": 2, "disagree": 0}, "on_each_pair's_order": {"agree": 0, "disagree": 0, "too_close_to_tell": 1}, "mean_difference": -0.545, "mean_absolute_difference_as_percent_of_the_mean_size": 91.6, "mean_absolute_difference_in_changes_between_members_as_percent_of_their_mean_size": 33.3}, "HSE06, relaxed against r²SCAN": {"on_each_member's_sign": {"agree": 2, "disagree": 0}, "on_each_pair's_order": {"agree": 0, "disagree": 0, "too_close_to_tell": 1}, "mean_difference": -0.165, "mean_absolute_difference_as_percent_of_the_mean_size": 27.7, "mean_absolute_difference_in_changes_between_members_as_percent_of_their_mean_size": 33.3}}}, {"quantity": "the mean over sites of the level (0/−1) from the conduction edge, in eV", "methods_and_checks": ["Plane-wave PAW DFT in our DFT code, in periodic amorphous cells of about 72 metal atoms that a learned potential quenched and r²SCAN relaxed. r²SCAN found the structures, and the hybrids are single points there. DD-PBE0 has 1/ε∞ of exact exchange, and HISS is a double range-separated hybrid. Each site is an O that was chosen at random, apart from its cell's others. \"HSE06, relaxed\" is no single point, but has each structure converged again in HSE06. At each charge DFT relaxed starting structures about the site. Where a first round of those gave a form of the wanted sort, with an even number of electrons, a learned potential proposed more. The lowest form of that sort was taken, which needn't be the lowest in the cell. Where hops were searched, it then settled, step by step, into any lower minimum that it reaches with its charge kept, either over less than 0.2 eV or, if that minimum is no hop away, by a way no higher than its lowest hop. The film wasn't annealed about it. At −2 the added O is an oxide ion like the rest, and is taken to be the one that is left over when all O are matched to the perfect film's sites by the least movement. At 0 two O are bonded, as a peroxide. The first starts lay within about 3.5 Å of the chosen O, and were followed wherever they relaxed to. The charge −1, which has one hole within 4.2 Å of the added O, was searched from their forms. A single hole counts as trapped if two atoms have at least 0.45 of its spin in r²SCAN, by Hirshfeld's moments. r²SCAN tends to spread a hole, and to distort the film too little about it. It may find none where a hybrid would, and the hybrids' single points may bind one too weakly. That, or a missed form, would make the correlation energy U too low. So a hole was also relaxed in HSE06 directly, with the metals pushed back from one O near the defect, and the spin set there. It began from r²SCAN's lowest minimum, or from the form with no hole, and r²SCAN's starts may include its result. In \"HSE06, relaxed\", levels and comparisons between sites take the lower of the two forms, unless that hole went over 4.2 Å away. Where it's over 0.1 eV the lower, those comparisons leave out the other methods' values that involve this charge, as a film's means always do. They leave out those values in every method where HSE06's hole didn't stay at the defect, and r²SCAN's lies over 0.2 eV above one that spread or went elsewhere. A formation energy has the Fermi level at the same method's conduction edge, counts O from ½O₂ at rest, and has Kumagai and Oba's correction for a charge's images. A level (q/q′) is the Fermi level at which those charges' lowest forms tie. Unless they say otherwise, levels are counted from the same method's conduction edge in the perfect cell, with its atoms at rest, so a positive one is in the band. The valence edge is that cell's highest filled level, and a level under it means that the holes would rather be in the band. Two charges' forms may lie at different places, and what is calculated from both then includes the energy of that move. A site that has no such form, as one that traps nothing, has no value. Two sites that lead to one form count once. The methods share their sites, so they can agree on a difference that is only the sites' scatter. At 30 sites of ten such defects in three compositions, r²SCAN's search was repeated with up to twice the starts and other random shakes. Of their 55 forms, 51 kept their energy within 0.05 eV. The other four differed by 0.3 to 0.5 eV (20 to 35% of r²SCAN's mean gap), two each way, so a search can miss a lower form. In cells four times as large, relaxed again in r²SCAN at the lower cutoff and with no new search, 55 formation energies moved by 0.13 eV, and 39 levels by 0.12 (root mean squares; both about 9% of that gap). Those of charged added O, of two holes and of two trapped electrons moved by up to 0.5. At the same structures, 16 r²SCAN levels differed in VASP by 0.04 eV, and 47 formation energies by 0.08 (root mean squares; 3 and 6% of that gap). From each method's conduction edge, 27 two-electron levels of added O, and of N, F or Cl in an O's place, lay on average 0.60 eV higher in r²SCAN than in the RPA with G₀W₀'s edge, and 0.42 higher in HSE06 (20 and 14% of G₀W₀'s gap). DD-PBE0's and HISS's differed from the RPA's by 2 and 4% of it (root mean squares). No energy or level of this defect in an amorphous film was compared with a measurement, so those and their trends with composition are unchecked. We found no sound measured energy of a peroxide of In, Ga or Zn. In crystals, the enthalpies of making Li₂O₂, SrO₂ and BaO₂ from their metals' oxides and O₂ were compared with measured ones, at 298 K and with r²SCAN's harmonic modes. HSE06's were too high by 0.29 eV for each added O (a root mean square; 49% of their size), which misses our bar of 0.2 eV, DD-PBE0's by 49%, HISS's by 41% and r²SCAN's by 27%. HSE06's changes between metals were off by 17% of the measured changes, within our bar of 50%. HSE06's gap of amorphous InGaZnO₄ is 21% under measured ones, and DD-PBE0's and HISS's are 8 to 9% over."], "members": [{"member": "In:Ga:Zn = 5:1:3, cooled at 10 K/ps", "note": "Over 12 of 12 sites, with a standard error of about 0.05. Hops were searched at 12 sites, which lets a form settle lower.", "HSE06, relaxed": -0.47}, {"member": "In:Ga:Zn = 5:1:6, cooled at 10 K/ps", "note": "Over 14 of 14 sites, with a standard error of about 0.09. Hops were searched at 14 sites, which lets a form settle lower.", "HSE06, relaxed": -0.29}]}, {"quantity": "the mean over sites of the level (−1/−2) from the conduction edge, in eV", "methods_and_checks": ["Plane-wave PAW DFT in our DFT code, in periodic amorphous cells of about 72 metal atoms that a learned potential quenched and r²SCAN relaxed. r²SCAN found the structures, and the hybrids are single points there. DD-PBE0 has 1/ε∞ of exact exchange, and HISS is a double range-separated hybrid. Each site is an O that was chosen at random, apart from its cell's others. \"HSE06, relaxed\" is no single point, but has each structure converged again in HSE06. At each charge DFT relaxed starting structures about the site. Where a first round of those gave a form of the wanted sort, with an even number of electrons, a learned potential proposed more. The lowest form of that sort was taken, which needn't be the lowest in the cell. Where hops were searched, it then settled, step by step, into any lower minimum that it reaches with its charge kept, either over less than 0.2 eV or, if that minimum is no hop away, by a way no higher than its lowest hop. The film wasn't annealed about it. At −2 the added O is an oxide ion like the rest, and is taken to be the one that is left over when all O are matched to the perfect film's sites by the least movement. At 0 two O are bonded, as a peroxide. The first starts lay within about 3.5 Å of the chosen O, and were followed wherever they relaxed to. The charge −1, which has one hole within 4.2 Å of the added O, was searched from their forms. A single hole counts as trapped if two atoms have at least 0.45 of its spin in r²SCAN, by Hirshfeld's moments. r²SCAN tends to spread a hole, and to distort the film too little about it. It may find none where a hybrid would, and the hybrids' single points may bind one too weakly. That, or a missed form, would make the correlation energy U too low. So a hole was also relaxed in HSE06 directly, with the metals pushed back from one O near the defect, and the spin set there. It began from r²SCAN's lowest minimum, or from the form with no hole, and r²SCAN's starts may include its result. In \"HSE06, relaxed\", levels and comparisons between sites take the lower of the two forms, unless that hole went over 4.2 Å away. Where it's over 0.1 eV the lower, those comparisons leave out the other methods' values that involve this charge, as a film's means always do. They leave out those values in every method where HSE06's hole didn't stay at the defect, and r²SCAN's lies over 0.2 eV above one that spread or went elsewhere. A formation energy has the Fermi level at the same method's conduction edge, counts O from ½O₂ at rest, and has Kumagai and Oba's correction for a charge's images. A level (q/q′) is the Fermi level at which those charges' lowest forms tie. Unless they say otherwise, levels are counted from the same method's conduction edge in the perfect cell, with its atoms at rest, so a positive one is in the band. The valence edge is that cell's highest filled level, and a level under it means that the holes would rather be in the band. Two charges' forms may lie at different places, and what is calculated from both then includes the energy of that move. A site that has no such form, as one that traps nothing, has no value. Two sites that lead to one form count once. The methods share their sites, so they can agree on a difference that is only the sites' scatter. At 30 sites of ten such defects in three compositions, r²SCAN's search was repeated with up to twice the starts and other random shakes. Of their 55 forms, 51 kept their energy within 0.05 eV. The other four differed by 0.3 to 0.5 eV (20 to 35% of r²SCAN's mean gap), two each way, so a search can miss a lower form. In cells four times as large, relaxed again in r²SCAN at the lower cutoff and with no new search, 55 formation energies moved by 0.13 eV, and 39 levels by 0.12 (root mean squares; both about 9% of that gap). Those of charged added O, of two holes and of two trapped electrons moved by up to 0.5. At the same structures, 16 r²SCAN levels differed in VASP by 0.04 eV, and 47 formation energies by 0.08 (root mean squares; 3 and 6% of that gap). From each method's conduction edge, 27 two-electron levels of added O, and of N, F or Cl in an O's place, lay on average 0.60 eV higher in r²SCAN than in the RPA with G₀W₀'s edge, and 0.42 higher in HSE06 (20 and 14% of G₀W₀'s gap). DD-PBE0's and HISS's differed from the RPA's by 2 and 4% of it (root mean squares). No energy or level of this defect in an amorphous film was compared with a measurement, so those and their trends with composition are unchecked. We found no sound measured energy of a peroxide of In, Ga or Zn. In crystals, the enthalpies of making Li₂O₂, SrO₂ and BaO₂ from their metals' oxides and O₂ were compared with measured ones, at 298 K and with r²SCAN's harmonic modes. HSE06's were too high by 0.29 eV for each added O (a root mean square; 49% of their size), which misses our bar of 0.2 eV, DD-PBE0's by 49%, HISS's by 41% and r²SCAN's by 27%. HSE06's changes between metals were off by 17% of the measured changes, within our bar of 50%. HSE06's gap of amorphous InGaZnO₄ is 21% under measured ones, and DD-PBE0's and HISS's are 8 to 9% over."], "members": [{"member": "In:Ga:Zn = 5:1:3, cooled at 10 K/ps", "note": "Over 10 of 12 sites, with a standard error of about 0.07. Hops were searched at 12 sites, which lets a form settle lower.", "HSE06, relaxed": -1.1}, {"member": "In:Ga:Zn = 5:1:6, cooled at 10 K/ps", "note": "Over 12 of 14 sites, with a standard error of about 0.07. Hops were searched at 14 sites, which lets a form settle lower.", "HSE06, relaxed": -1.16}]}, {"quantity": "the mean over sites of the level (0/−2) over the valence edge, in eV", "methods_and_checks": ["Plane-wave PAW DFT in our DFT code, in periodic amorphous cells of about 72 metal atoms that a learned potential quenched and r²SCAN relaxed. r²SCAN found the structures, and the hybrids are single points there. DD-PBE0 has 1/ε∞ of exact exchange, and HISS is a double range-separated hybrid. Each site is an O that was chosen at random, apart from its cell's others. \"HSE06, relaxed\" is no single point, but has each structure converged again in HSE06. At each charge DFT relaxed starting structures about the site. Where a first round of those gave a form of the wanted sort, with an even number of electrons, a learned potential proposed more. The lowest form of that sort was taken, which needn't be the lowest in the cell. Where hops were searched, it then settled, step by step, into any lower minimum that it reaches with its charge kept, either over less than 0.2 eV or, if that minimum is no hop away, by a way no higher than its lowest hop. The film wasn't annealed about it. At −2 the added O is an oxide ion like the rest, and is taken to be the one that is left over when all O are matched to the perfect film's sites by the least movement. At 0 two O are bonded, as a peroxide. The first starts lay within about 3.5 Å of the chosen O, and were followed wherever they relaxed to. The charge −1, which has one hole within 4.2 Å of the added O, was searched from their forms. A single hole counts as trapped if two atoms have at least 0.45 of its spin in r²SCAN, by Hirshfeld's moments. r²SCAN tends to spread a hole, and to distort the film too little about it. It may find none where a hybrid would, and the hybrids' single points may bind one too weakly. That, or a missed form, would make the correlation energy U too low. So a hole was also relaxed in HSE06 directly, with the metals pushed back from one O near the defect, and the spin set there. It began from r²SCAN's lowest minimum, or from the form with no hole, and r²SCAN's starts may include its result. In \"HSE06, relaxed\", levels and comparisons between sites take the lower of the two forms, unless that hole went over 4.2 Å away. Where it's over 0.1 eV the lower, those comparisons leave out the other methods' values that involve this charge, as a film's means always do. They leave out those values in every method where HSE06's hole didn't stay at the defect, and r²SCAN's lies over 0.2 eV above one that spread or went elsewhere. A formation energy has the Fermi level at the same method's conduction edge, counts O from ½O₂ at rest, and has Kumagai and Oba's correction for a charge's images. A level (q/q′) is the Fermi level at which those charges' lowest forms tie. Unless they say otherwise, levels are counted from the same method's conduction edge in the perfect cell, with its atoms at rest, so a positive one is in the band. The valence edge is that cell's highest filled level, and a level under it means that the holes would rather be in the band. Two charges' forms may lie at different places, and what is calculated from both then includes the energy of that move. A site that has no such form, as one that traps nothing, has no value. Two sites that lead to one form count once. The methods share their sites, so they can agree on a difference that is only the sites' scatter. At 30 sites of ten such defects in three compositions, r²SCAN's search was repeated with up to twice the starts and other random shakes. Of their 55 forms, 51 kept their energy within 0.05 eV. The other four differed by 0.3 to 0.5 eV (20 to 35% of r²SCAN's mean gap), two each way, so a search can miss a lower form. In cells four times as large, relaxed again in r²SCAN at the lower cutoff and with no new search, 55 formation energies moved by 0.13 eV, and 39 levels by 0.12 (root mean squares; both about 9% of that gap). Those of charged added O, of two holes and of two trapped electrons moved by up to 0.5. At the same structures, 16 r²SCAN levels differed in VASP by 0.04 eV, and 47 formation energies by 0.08 (root mean squares; 3 and 6% of that gap). From each method's conduction edge, 27 two-electron levels of added O, and of N, F or Cl in an O's place, lay on average 0.60 eV higher in r²SCAN than in the RPA with G₀W₀'s edge, and 0.42 higher in HSE06 (20 and 14% of G₀W₀'s gap). DD-PBE0's and HISS's differed from the RPA's by 2 and 4% of it (root mean squares). No energy or level of this defect in an amorphous film was compared with a measurement, so those and their trends with composition are unchecked. We found no sound measured energy of a peroxide of In, Ga or Zn. In crystals, the enthalpies of making Li₂O₂, SrO₂ and BaO₂ from their metals' oxides and O₂ were compared with measured ones, at 298 K and with r²SCAN's harmonic modes. HSE06's were too high by 0.29 eV for each added O (a root mean square; 49% of their size), which misses our bar of 0.2 eV, DD-PBE0's by 49%, HISS's by 41% and r²SCAN's by 27%. HSE06's changes between metals were off by 17% of the measured changes, within our bar of 50%. HSE06's gap of amorphous InGaZnO₄ is 21% under measured ones, and DD-PBE0's and HISS's are 8 to 9% over."], "members": [{"member": "In:Ga:Zn = 5:1:3, cooled at 10 K/ps", "note": "Over 11 of 12 sites, with a standard error of about 0.05. Hops were searched at 12 sites, which lets a form settle lower.", "r²SCAN": 0.44, "HSE06": 1.38, "DD-PBE0": 1.79, "HISS": 1.88, "HSE06, relaxed": 1.39}, {"member": "In:Ga:Zn = 5:1:6, cooled at 10 K/ps", "note": "Over 13 of 14 sites, with a standard error of about 0.04. Hops were searched at 14 sites, which lets a form settle lower.", "r²SCAN": 0.53, "HSE06": 1.47, "DD-PBE0": 1.89, "HISS": 1.95, "HSE06, relaxed": 1.49}], "agreement": {"margin": 0.06, "all methods": {"on_each_member's_sign": {"agree": 2, "disagree": 0}, "on_each_pair's_order": {"agree": 1, "disagree": 0}}, "HSE06 against r²SCAN": {"on_each_member's_sign": {"agree": 2, "disagree": 0}, "on_each_pair's_order": {"agree": 1, "disagree": 0}, "mean_difference": 0.94, "mean_absolute_difference_as_percent_of_the_mean_size": 193.8, "mean_absolute_difference_in_changes_between_members_as_percent_of_their_mean_size": 0.0}, "DD-PBE0 against r²SCAN": {"on_each_member's_sign": {"agree": 2, "disagree": 0}, "on_each_pair's_order": {"agree": 1, "disagree": 0}, "mean_difference": 1.35, "mean_absolute_difference_as_percent_of_the_mean_size": 279.4, "mean_absolute_difference_in_changes_between_members_as_percent_of_their_mean_size": 11.1}, "HISS against r²SCAN": {"on_each_member's_sign": {"agree": 2, "disagree": 0}, "on_each_pair's_order": {"agree": 1, "disagree": 0}, "mean_difference": 1.43, "mean_absolute_difference_as_percent_of_the_mean_size": 294.8, "mean_absolute_difference_in_changes_between_members_as_percent_of_their_mean_size": 22.2}, "HSE06, relaxed against r²SCAN": {"on_each_member's_sign": {"agree": 2, "disagree": 0}, "on_each_pair's_order": {"agree": 1, "disagree": 0}, "mean_difference": 0.955, "mean_absolute_difference_as_percent_of_the_mean_size": 196.9, "mean_absolute_difference_in_changes_between_members_as_percent_of_their_mean_size": 11.1}}}, {"quantity": "the mean over sites of the level (0/−1) over the valence edge, in eV", "methods_and_checks": ["Plane-wave PAW DFT in our DFT code, in periodic amorphous cells of about 72 metal atoms that a learned potential quenched and r²SCAN relaxed. r²SCAN found the structures, and the hybrids are single points there. DD-PBE0 has 1/ε∞ of exact exchange, and HISS is a double range-separated hybrid. Each site is an O that was chosen at random, apart from its cell's others. \"HSE06, relaxed\" is no single point, but has each structure converged again in HSE06. At each charge DFT relaxed starting structures about the site. Where a first round of those gave a form of the wanted sort, with an even number of electrons, a learned potential proposed more. The lowest form of that sort was taken, which needn't be the lowest in the cell. Where hops were searched, it then settled, step by step, into any lower minimum that it reaches with its charge kept, either over less than 0.2 eV or, if that minimum is no hop away, by a way no higher than its lowest hop. The film wasn't annealed about it. At −2 the added O is an oxide ion like the rest, and is taken to be the one that is left over when all O are matched to the perfect film's sites by the least movement. At 0 two O are bonded, as a peroxide. The first starts lay within about 3.5 Å of the chosen O, and were followed wherever they relaxed to. The charge −1, which has one hole within 4.2 Å of the added O, was searched from their forms. A single hole counts as trapped if two atoms have at least 0.45 of its spin in r²SCAN, by Hirshfeld's moments. r²SCAN tends to spread a hole, and to distort the film too little about it. It may find none where a hybrid would, and the hybrids' single points may bind one too weakly. That, or a missed form, would make the correlation energy U too low. So a hole was also relaxed in HSE06 directly, with the metals pushed back from one O near the defect, and the spin set there. It began from r²SCAN's lowest minimum, or from the form with no hole, and r²SCAN's starts may include its result. In \"HSE06, relaxed\", levels and comparisons between sites take the lower of the two forms, unless that hole went over 4.2 Å away. Where it's over 0.1 eV the lower, those comparisons leave out the other methods' values that involve this charge, as a film's means always do. They leave out those values in every method where HSE06's hole didn't stay at the defect, and r²SCAN's lies over 0.2 eV above one that spread or went elsewhere. A formation energy has the Fermi level at the same method's conduction edge, counts O from ½O₂ at rest, and has Kumagai and Oba's correction for a charge's images. A level (q/q′) is the Fermi level at which those charges' lowest forms tie. Unless they say otherwise, levels are counted from the same method's conduction edge in the perfect cell, with its atoms at rest, so a positive one is in the band. The valence edge is that cell's highest filled level, and a level under it means that the holes would rather be in the band. Two charges' forms may lie at different places, and what is calculated from both then includes the energy of that move. A site that has no such form, as one that traps nothing, has no value. Two sites that lead to one form count once. The methods share their sites, so they can agree on a difference that is only the sites' scatter. At 30 sites of ten such defects in three compositions, r²SCAN's search was repeated with up to twice the starts and other random shakes. Of their 55 forms, 51 kept their energy within 0.05 eV. The other four differed by 0.3 to 0.5 eV (20 to 35% of r²SCAN's mean gap), two each way, so a search can miss a lower form. In cells four times as large, relaxed again in r²SCAN at the lower cutoff and with no new search, 55 formation energies moved by 0.13 eV, and 39 levels by 0.12 (root mean squares; both about 9% of that gap). Those of charged added O, of two holes and of two trapped electrons moved by up to 0.5. At the same structures, 16 r²SCAN levels differed in VASP by 0.04 eV, and 47 formation energies by 0.08 (root mean squares; 3 and 6% of that gap). From each method's conduction edge, 27 two-electron levels of added O, and of N, F or Cl in an O's place, lay on average 0.60 eV higher in r²SCAN than in the RPA with G₀W₀'s edge, and 0.42 higher in HSE06 (20 and 14% of G₀W₀'s gap). DD-PBE0's and HISS's differed from the RPA's by 2 and 4% of it (root mean squares). No energy or level of this defect in an amorphous film was compared with a measurement, so those and their trends with composition are unchecked. We found no sound measured energy of a peroxide of In, Ga or Zn. In crystals, the enthalpies of making Li₂O₂, SrO₂ and BaO₂ from their metals' oxides and O₂ were compared with measured ones, at 298 K and with r²SCAN's harmonic modes. HSE06's were too high by 0.29 eV for each added O (a root mean square; 49% of their size), which misses our bar of 0.2 eV, DD-PBE0's by 49%, HISS's by 41% and r²SCAN's by 27%. HSE06's changes between metals were off by 17% of the measured changes, within our bar of 50%. HSE06's gap of amorphous InGaZnO₄ is 21% under measured ones, and DD-PBE0's and HISS's are 8 to 9% over."], "members": [{"member": "In:Ga:Zn = 5:1:3, cooled at 10 K/ps", "note": "Over 12 of 12 sites, with a standard error of about 0.06. Hops were searched at 12 sites, which lets a form settle lower.", "HSE06, relaxed": 1.71}, {"member": "In:Ga:Zn = 5:1:6, cooled at 10 K/ps", "note": "Over 14 of 14 sites, with a standard error of about 0.09. Hops were searched at 14 sites, which lets a form settle lower.", "HSE06, relaxed": 1.93}]}, {"quantity": "the mean over sites of the level (−1/−2) over the valence edge, in eV", "methods_and_checks": ["Plane-wave PAW DFT in our DFT code, in periodic amorphous cells of about 72 metal atoms that a learned potential quenched and r²SCAN relaxed. r²SCAN found the structures, and the hybrids are single points there. DD-PBE0 has 1/ε∞ of exact exchange, and HISS is a double range-separated hybrid. Each site is an O that was chosen at random, apart from its cell's others. \"HSE06, relaxed\" is no single point, but has each structure converged again in HSE06. At each charge DFT relaxed starting structures about the site. Where a first round of those gave a form of the wanted sort, with an even number of electrons, a learned potential proposed more. The lowest form of that sort was taken, which needn't be the lowest in the cell. Where hops were searched, it then settled, step by step, into any lower minimum that it reaches with its charge kept, either over less than 0.2 eV or, if that minimum is no hop away, by a way no higher than its lowest hop. The film wasn't annealed about it. At −2 the added O is an oxide ion like the rest, and is taken to be the one that is left over when all O are matched to the perfect film's sites by the least movement. At 0 two O are bonded, as a peroxide. The first starts lay within about 3.5 Å of the chosen O, and were followed wherever they relaxed to. The charge −1, which has one hole within 4.2 Å of the added O, was searched from their forms. A single hole counts as trapped if two atoms have at least 0.45 of its spin in r²SCAN, by Hirshfeld's moments. r²SCAN tends to spread a hole, and to distort the film too little about it. It may find none where a hybrid would, and the hybrids' single points may bind one too weakly. That, or a missed form, would make the correlation energy U too low. So a hole was also relaxed in HSE06 directly, with the metals pushed back from one O near the defect, and the spin set there. It began from r²SCAN's lowest minimum, or from the form with no hole, and r²SCAN's starts may include its result. In \"HSE06, relaxed\", levels and comparisons between sites take the lower of the two forms, unless that hole went over 4.2 Å away. Where it's over 0.1 eV the lower, those comparisons leave out the other methods' values that involve this charge, as a film's means always do. They leave out those values in every method where HSE06's hole didn't stay at the defect, and r²SCAN's lies over 0.2 eV above one that spread or went elsewhere. A formation energy has the Fermi level at the same method's conduction edge, counts O from ½O₂ at rest, and has Kumagai and Oba's correction for a charge's images. A level (q/q′) is the Fermi level at which those charges' lowest forms tie. Unless they say otherwise, levels are counted from the same method's conduction edge in the perfect cell, with its atoms at rest, so a positive one is in the band. The valence edge is that cell's highest filled level, and a level under it means that the holes would rather be in the band. Two charges' forms may lie at different places, and what is calculated from both then includes the energy of that move. A site that has no such form, as one that traps nothing, has no value. Two sites that lead to one form count once. The methods share their sites, so they can agree on a difference that is only the sites' scatter. At 30 sites of ten such defects in three compositions, r²SCAN's search was repeated with up to twice the starts and other random shakes. Of their 55 forms, 51 kept their energy within 0.05 eV. The other four differed by 0.3 to 0.5 eV (20 to 35% of r²SCAN's mean gap), two each way, so a search can miss a lower form. In cells four times as large, relaxed again in r²SCAN at the lower cutoff and with no new search, 55 formation energies moved by 0.13 eV, and 39 levels by 0.12 (root mean squares; both about 9% of that gap). Those of charged added O, of two holes and of two trapped electrons moved by up to 0.5. At the same structures, 16 r²SCAN levels differed in VASP by 0.04 eV, and 47 formation energies by 0.08 (root mean squares; 3 and 6% of that gap). From each method's conduction edge, 27 two-electron levels of added O, and of N, F or Cl in an O's place, lay on average 0.60 eV higher in r²SCAN than in the RPA with G₀W₀'s edge, and 0.42 higher in HSE06 (20 and 14% of G₀W₀'s gap). DD-PBE0's and HISS's differed from the RPA's by 2 and 4% of it (root mean squares). No energy or level of this defect in an amorphous film was compared with a measurement, so those and their trends with composition are unchecked. We found no sound measured energy of a peroxide of In, Ga or Zn. In crystals, the enthalpies of making Li₂O₂, SrO₂ and BaO₂ from their metals' oxides and O₂ were compared with measured ones, at 298 K and with r²SCAN's harmonic modes. HSE06's were too high by 0.29 eV for each added O (a root mean square; 49% of their size), which misses our bar of 0.2 eV, DD-PBE0's by 49%, HISS's by 41% and r²SCAN's by 27%. HSE06's changes between metals were off by 17% of the measured changes, within our bar of 50%. HSE06's gap of amorphous InGaZnO₄ is 21% under measured ones, and DD-PBE0's and HISS's are 8 to 9% over."], "members": [{"member": "In:Ga:Zn = 5:1:3, cooled at 10 K/ps", "note": "Over 10 of 12 sites, with a standard error of about 0.08. Hops were searched at 12 sites, which lets a form settle lower.", "HSE06, relaxed": 1.08}, {"member": "In:Ga:Zn = 5:1:6, cooled at 10 K/ps", "note": "Over 12 of 14 sites, with a standard error of about 0.06. Hops were searched at 14 sites, which lets a form settle lower.", "HSE06, relaxed": 1.06}]}, {"quantity": "the mean over sites of the correlation energy U, which is the second electron's level less the first's, in eV", "methods_and_checks": ["Plane-wave PAW DFT in our DFT code, in periodic amorphous cells of about 72 metal atoms that a learned potential quenched and r²SCAN relaxed. r²SCAN found the structures, and the hybrids are single points there. DD-PBE0 has 1/ε∞ of exact exchange, and HISS is a double range-separated hybrid. Each site is an O that was chosen at random, apart from its cell's others. \"HSE06, relaxed\" is no single point, but has each structure converged again in HSE06. At each charge DFT relaxed starting structures about the site. Where a first round of those gave a form of the wanted sort, with an even number of electrons, a learned potential proposed more. The lowest form of that sort was taken, which needn't be the lowest in the cell. Where hops were searched, it then settled, step by step, into any lower minimum that it reaches with its charge kept, either over less than 0.2 eV or, if that minimum is no hop away, by a way no higher than its lowest hop. The film wasn't annealed about it. At −2 the added O is an oxide ion like the rest, and is taken to be the one that is left over when all O are matched to the perfect film's sites by the least movement. At 0 two O are bonded, as a peroxide. The first starts lay within about 3.5 Å of the chosen O, and were followed wherever they relaxed to. The charge −1, which has one hole within 4.2 Å of the added O, was searched from their forms. A single hole counts as trapped if two atoms have at least 0.45 of its spin in r²SCAN, by Hirshfeld's moments. r²SCAN tends to spread a hole, and to distort the film too little about it. It may find none where a hybrid would, and the hybrids' single points may bind one too weakly. That, or a missed form, would make the correlation energy U too low. So a hole was also relaxed in HSE06 directly, with the metals pushed back from one O near the defect, and the spin set there. It began from r²SCAN's lowest minimum, or from the form with no hole, and r²SCAN's starts may include its result. In \"HSE06, relaxed\", levels and comparisons between sites take the lower of the two forms, unless that hole went over 4.2 Å away. Where it's over 0.1 eV the lower, those comparisons leave out the other methods' values that involve this charge, as a film's means always do. They leave out those values in every method where HSE06's hole didn't stay at the defect, and r²SCAN's lies over 0.2 eV above one that spread or went elsewhere. A formation energy has the Fermi level at the same method's conduction edge, counts O from ½O₂ at rest, and has Kumagai and Oba's correction for a charge's images. A level (q/q′) is the Fermi level at which those charges' lowest forms tie. Unless they say otherwise, levels are counted from the same method's conduction edge in the perfect cell, with its atoms at rest, so a positive one is in the band. The valence edge is that cell's highest filled level, and a level under it means that the holes would rather be in the band. Two charges' forms may lie at different places, and what is calculated from both then includes the energy of that move. A site that has no such form, as one that traps nothing, has no value. Two sites that lead to one form count once. The methods share their sites, so they can agree on a difference that is only the sites' scatter. At 30 sites of ten such defects in three compositions, r²SCAN's search was repeated with up to twice the starts and other random shakes. Of their 55 forms, 51 kept their energy within 0.05 eV. The other four differed by 0.3 to 0.5 eV (20 to 35% of r²SCAN's mean gap), two each way, so a search can miss a lower form. In cells four times as large, relaxed again in r²SCAN at the lower cutoff and with no new search, 55 formation energies moved by 0.13 eV, and 39 levels by 0.12 (root mean squares; both about 9% of that gap). Those of charged added O, of two holes and of two trapped electrons moved by up to 0.5. At the same structures, 16 r²SCAN levels differed in VASP by 0.04 eV, and 47 formation energies by 0.08 (root mean squares; 3 and 6% of that gap). From each method's conduction edge, 27 two-electron levels of added O, and of N, F or Cl in an O's place, lay on average 0.60 eV higher in r²SCAN than in the RPA with G₀W₀'s edge, and 0.42 higher in HSE06 (20 and 14% of G₀W₀'s gap). DD-PBE0's and HISS's differed from the RPA's by 2 and 4% of it (root mean squares). No energy or level of this defect in an amorphous film was compared with a measurement, so those and their trends with composition are unchecked. We found no sound measured energy of a peroxide of In, Ga or Zn. In crystals, the enthalpies of making Li₂O₂, SrO₂ and BaO₂ from their metals' oxides and O₂ were compared with measured ones, at 298 K and with r²SCAN's harmonic modes. HSE06's were too high by 0.29 eV for each added O (a root mean square; 49% of their size), which misses our bar of 0.2 eV, DD-PBE0's by 49%, HISS's by 41% and r²SCAN's by 27%. HSE06's changes between metals were off by 17% of the measured changes, within our bar of 50%. HSE06's gap of amorphous InGaZnO₄ is 21% under measured ones, and DD-PBE0's and HISS's are 8 to 9% over."], "members": [{"member": "In:Ga:Zn = 5:1:3, cooled at 10 K/ps", "note": "Over 11 of 12 sites, with a standard error of about 0.10. Hops were searched at 12 sites, which lets a form settle lower.", "HSE06, relaxed": -0.62}, {"member": "In:Ga:Zn = 5:1:6, cooled at 10 K/ps", "note": "Over 13 of 14 sites, with a standard error of about 0.14. Hops were searched at 14 sites, which lets a form settle lower.", "HSE06, relaxed": -0.89}]}, {"quantity": "the mean over sites of the formation energy at charge 0, in eV", "methods_and_checks": ["Plane-wave PAW DFT in our DFT code, in periodic amorphous cells of about 72 metal atoms that a learned potential quenched and r²SCAN relaxed. r²SCAN found the structures, and the hybrids are single points there. DD-PBE0 has 1/ε∞ of exact exchange, and HISS is a double range-separated hybrid. Each site is an O that was chosen at random, apart from its cell's others. \"HSE06, relaxed\" is no single point, but has each structure converged again in HSE06. At each charge DFT relaxed starting structures about the site. Where a first round of those gave a form of the wanted sort, with an even number of electrons, a learned potential proposed more. The lowest form of that sort was taken, which needn't be the lowest in the cell. Where hops were searched, it then settled, step by step, into any lower minimum that it reaches with its charge kept, either over less than 0.2 eV or, if that minimum is no hop away, by a way no higher than its lowest hop. The film wasn't annealed about it. At −2 the added O is an oxide ion like the rest, and is taken to be the one that is left over when all O are matched to the perfect film's sites by the least movement. At 0 two O are bonded, as a peroxide. The first starts lay within about 3.5 Å of the chosen O, and were followed wherever they relaxed to. The charge −1, which has one hole within 4.2 Å of the added O, was searched from their forms. A single hole counts as trapped if two atoms have at least 0.45 of its spin in r²SCAN, by Hirshfeld's moments. r²SCAN tends to spread a hole, and to distort the film too little about it. It may find none where a hybrid would, and the hybrids' single points may bind one too weakly. That, or a missed form, would make the correlation energy U too low. So a hole was also relaxed in HSE06 directly, with the metals pushed back from one O near the defect, and the spin set there. It began from r²SCAN's lowest minimum, or from the form with no hole, and r²SCAN's starts may include its result. In \"HSE06, relaxed\", levels and comparisons between sites take the lower of the two forms, unless that hole went over 4.2 Å away. Where it's over 0.1 eV the lower, those comparisons leave out the other methods' values that involve this charge, as a film's means always do. They leave out those values in every method where HSE06's hole didn't stay at the defect, and r²SCAN's lies over 0.2 eV above one that spread or went elsewhere. A formation energy has the Fermi level at the same method's conduction edge, counts O from ½O₂ at rest, and has Kumagai and Oba's correction for a charge's images. A level (q/q′) is the Fermi level at which those charges' lowest forms tie. Unless they say otherwise, levels are counted from the same method's conduction edge in the perfect cell, with its atoms at rest, so a positive one is in the band. The valence edge is that cell's highest filled level, and a level under it means that the holes would rather be in the band. Two charges' forms may lie at different places, and what is calculated from both then includes the energy of that move. A site that has no such form, as one that traps nothing, has no value. Two sites that lead to one form count once. The methods share their sites, so they can agree on a difference that is only the sites' scatter. At 30 sites of ten such defects in three compositions, r²SCAN's search was repeated with up to twice the starts and other random shakes. Of their 55 forms, 51 kept their energy within 0.05 eV. The other four differed by 0.3 to 0.5 eV (20 to 35% of r²SCAN's mean gap), two each way, so a search can miss a lower form. In cells four times as large, relaxed again in r²SCAN at the lower cutoff and with no new search, 55 formation energies moved by 0.13 eV, and 39 levels by 0.12 (root mean squares; both about 9% of that gap). Those of charged added O, of two holes and of two trapped electrons moved by up to 0.5. At the same structures, 16 r²SCAN levels differed in VASP by 0.04 eV, and 47 formation energies by 0.08 (root mean squares; 3 and 6% of that gap). From each method's conduction edge, 27 two-electron levels of added O, and of N, F or Cl in an O's place, lay on average 0.60 eV higher in r²SCAN than in the RPA with G₀W₀'s edge, and 0.42 higher in HSE06 (20 and 14% of G₀W₀'s gap). DD-PBE0's and HISS's differed from the RPA's by 2 and 4% of it (root mean squares). No energy or level of this defect in an amorphous film was compared with a measurement, so those and their trends with composition are unchecked. We found no sound measured energy of a peroxide of In, Ga or Zn. In crystals, the enthalpies of making Li₂O₂, SrO₂ and BaO₂ from their metals' oxides and O₂ were compared with measured ones, at 298 K and with r²SCAN's harmonic modes. HSE06's were too high by 0.29 eV for each added O (a root mean square; 49% of their size), which misses our bar of 0.2 eV, DD-PBE0's by 49%, HISS's by 41% and r²SCAN's by 27%. HSE06's changes between metals were off by 17% of the measured changes, within our bar of 50%. HSE06's gap of amorphous InGaZnO₄ is 21% under measured ones, and DD-PBE0's and HISS's are 8 to 9% over."], "members": [{"member": "In:Ga:Zn = 5:1:3, cooled at 10 K/ps", "note": "Over 12 of 12 sites, with a standard error of about 0.06. Hops were searched at 12 sites, which lets a form settle lower.", "r²SCAN": 0.71, "HSE06": 0.88, "DD-PBE0": 0.87, "HISS": 0.78, "HSE06, relaxed": 0.87}, {"member": "In:Ga:Zn = 5:1:6, cooled at 10 K/ps", "note": "Over 14 of 14 sites, with a standard error of about 0.08. Hops were searched at 14 sites, which lets a form settle lower.", "r²SCAN": 0.57, "HSE06": 0.75, "DD-PBE0": 0.74, "HISS": 0.64, "HSE06, relaxed": 0.74}], "agreement": {"margin": 0.11, "all methods": {"on_each_member's_sign": {"agree": 2, "disagree": 0}, "on_each_pair's_order": {"agree": 1, "disagree": 0}}, "HSE06 against r²SCAN": {"on_each_member's_sign": {"agree": 2, "disagree": 0}, "on_each_pair's_order": {"agree": 1, "disagree": 0}, "mean_difference": 0.175, "mean_absolute_difference_as_percent_of_the_mean_size": 27.3, "mean_absolute_difference_in_changes_between_members_as_percent_of_their_mean_size": 7.1}, "DD-PBE0 against r²SCAN": {"on_each_member's_sign": {"agree": 2, "disagree": 0}, "on_each_pair's_order": {"agree": 1, "disagree": 0}, "mean_difference": 0.165, "mean_absolute_difference_as_percent_of_the_mean_size": 25.8, "mean_absolute_difference_in_changes_between_members_as_percent_of_their_mean_size": 7.1}, "HISS against r²SCAN": {"on_each_member's_sign": {"agree": 2, "disagree": 0}, "on_each_pair's_order": {"agree": 1, "disagree": 0}, "mean_difference": 0.07, "mean_absolute_difference_as_percent_of_the_mean_size": 10.9, "mean_absolute_difference_in_changes_between_members_as_percent_of_their_mean_size": 0.0}, "HSE06, relaxed against r²SCAN": {"on_each_member's_sign": {"agree": 2, "disagree": 0}, "on_each_pair's_order": {"agree": 1, "disagree": 0}, "mean_difference": 0.165, "mean_absolute_difference_as_percent_of_the_mean_size": 25.8, "mean_absolute_difference_in_changes_between_members_as_percent_of_their_mean_size": 7.1}}}, {"quantity": "the mean over sites of the formation energy at charge −1, in eV", "methods_and_checks": ["Plane-wave PAW DFT in our DFT code, in periodic amorphous cells of about 72 metal atoms that a learned potential quenched and r²SCAN relaxed. r²SCAN found the structures, and the hybrids are single points there. DD-PBE0 has 1/ε∞ of exact exchange, and HISS is a double range-separated hybrid. Each site is an O that was chosen at random, apart from its cell's others. \"HSE06, relaxed\" is no single point, but has each structure converged again in HSE06. At each charge DFT relaxed starting structures about the site. Where a first round of those gave a form of the wanted sort, with an even number of electrons, a learned potential proposed more. The lowest form of that sort was taken, which needn't be the lowest in the cell. Where hops were searched, it then settled, step by step, into any lower minimum that it reaches with its charge kept, either over less than 0.2 eV or, if that minimum is no hop away, by a way no higher than its lowest hop. The film wasn't annealed about it. At −2 the added O is an oxide ion like the rest, and is taken to be the one that is left over when all O are matched to the perfect film's sites by the least movement. At 0 two O are bonded, as a peroxide. The first starts lay within about 3.5 Å of the chosen O, and were followed wherever they relaxed to. The charge −1, which has one hole within 4.2 Å of the added O, was searched from their forms. A single hole counts as trapped if two atoms have at least 0.45 of its spin in r²SCAN, by Hirshfeld's moments. r²SCAN tends to spread a hole, and to distort the film too little about it. It may find none where a hybrid would, and the hybrids' single points may bind one too weakly. That, or a missed form, would make the correlation energy U too low. So a hole was also relaxed in HSE06 directly, with the metals pushed back from one O near the defect, and the spin set there. It began from r²SCAN's lowest minimum, or from the form with no hole, and r²SCAN's starts may include its result. In \"HSE06, relaxed\", levels and comparisons between sites take the lower of the two forms, unless that hole went over 4.2 Å away. Where it's over 0.1 eV the lower, those comparisons leave out the other methods' values that involve this charge, as a film's means always do. They leave out those values in every method where HSE06's hole didn't stay at the defect, and r²SCAN's lies over 0.2 eV above one that spread or went elsewhere. A formation energy has the Fermi level at the same method's conduction edge, counts O from ½O₂ at rest, and has Kumagai and Oba's correction for a charge's images. A level (q/q′) is the Fermi level at which those charges' lowest forms tie. Unless they say otherwise, levels are counted from the same method's conduction edge in the perfect cell, with its atoms at rest, so a positive one is in the band. The valence edge is that cell's highest filled level, and a level under it means that the holes would rather be in the band. Two charges' forms may lie at different places, and what is calculated from both then includes the energy of that move. A site that has no such form, as one that traps nothing, has no value. Two sites that lead to one form count once. The methods share their sites, so they can agree on a difference that is only the sites' scatter. At 30 sites of ten such defects in three compositions, r²SCAN's search was repeated with up to twice the starts and other random shakes. Of their 55 forms, 51 kept their energy within 0.05 eV. The other four differed by 0.3 to 0.5 eV (20 to 35% of r²SCAN's mean gap), two each way, so a search can miss a lower form. In cells four times as large, relaxed again in r²SCAN at the lower cutoff and with no new search, 55 formation energies moved by 0.13 eV, and 39 levels by 0.12 (root mean squares; both about 9% of that gap). Those of charged added O, of two holes and of two trapped electrons moved by up to 0.5. At the same structures, 16 r²SCAN levels differed in VASP by 0.04 eV, and 47 formation energies by 0.08 (root mean squares; 3 and 6% of that gap). From each method's conduction edge, 27 two-electron levels of added O, and of N, F or Cl in an O's place, lay on average 0.60 eV higher in r²SCAN than in the RPA with G₀W₀'s edge, and 0.42 higher in HSE06 (20 and 14% of G₀W₀'s gap). DD-PBE0's and HISS's differed from the RPA's by 2 and 4% of it (root mean squares). No energy or level of this defect in an amorphous film was compared with a measurement, so those and their trends with composition are unchecked. We found no sound measured energy of a peroxide of In, Ga or Zn. In crystals, the enthalpies of making Li₂O₂, SrO₂ and BaO₂ from their metals' oxides and O₂ were compared with measured ones, at 298 K and with r²SCAN's harmonic modes. HSE06's were too high by 0.29 eV for each added O (a root mean square; 49% of their size), which misses our bar of 0.2 eV, DD-PBE0's by 49%, HISS's by 41% and r²SCAN's by 27%. HSE06's changes between metals were off by 17% of the measured changes, within our bar of 50%. HSE06's gap of amorphous InGaZnO₄ is 21% under measured ones, and DD-PBE0's and HISS's are 8 to 9% over."], "members": [{"member": "In:Ga:Zn = 5:1:3, cooled at 10 K/ps", "note": "Over 11 of 12 sites, with a standard error of about 0.07. Hops were searched at 12 sites, which lets a form settle lower.", "HSE06, relaxed": 0.44}, {"member": "In:Ga:Zn = 5:1:6, cooled at 10 K/ps", "note": "Over 13 of 14 sites, with a standard error of about 0.07. Hops were searched at 14 sites, which lets a form settle lower.", "HSE06, relaxed": 0.45}]}, {"quantity": "the mean over sites of the formation energy at charge −2, in eV", "methods_and_checks": ["Plane-wave PAW DFT in our DFT code, in periodic amorphous cells of about 72 metal atoms that a learned potential quenched and r²SCAN relaxed. r²SCAN found the structures, and the hybrids are single points there. DD-PBE0 has 1/ε∞ of exact exchange, and HISS is a double range-separated hybrid. Each site is an O that was chosen at random, apart from its cell's others. \"HSE06, relaxed\" is no single point, but has each structure converged again in HSE06. At each charge DFT relaxed starting structures about the site. Where a first round of those gave a form of the wanted sort, with an even number of electrons, a learned potential proposed more. The lowest form of that sort was taken, which needn't be the lowest in the cell. Where hops were searched, it then settled, step by step, into any lower minimum that it reaches with its charge kept, either over less than 0.2 eV or, if that minimum is no hop away, by a way no higher than its lowest hop. The film wasn't annealed about it. At −2 the added O is an oxide ion like the rest, and is taken to be the one that is left over when all O are matched to the perfect film's sites by the least movement. At 0 two O are bonded, as a peroxide. The first starts lay within about 3.5 Å of the chosen O, and were followed wherever they relaxed to. The charge −1, which has one hole within 4.2 Å of the added O, was searched from their forms. A single hole counts as trapped if two atoms have at least 0.45 of its spin in r²SCAN, by Hirshfeld's moments. r²SCAN tends to spread a hole, and to distort the film too little about it. It may find none where a hybrid would, and the hybrids' single points may bind one too weakly. That, or a missed form, would make the correlation energy U too low. So a hole was also relaxed in HSE06 directly, with the metals pushed back from one O near the defect, and the spin set there. It began from r²SCAN's lowest minimum, or from the form with no hole, and r²SCAN's starts may include its result. In \"HSE06, relaxed\", levels and comparisons between sites take the lower of the two forms, unless that hole went over 4.2 Å away. Where it's over 0.1 eV the lower, those comparisons leave out the other methods' values that involve this charge, as a film's means always do. They leave out those values in every method where HSE06's hole didn't stay at the defect, and r²SCAN's lies over 0.2 eV above one that spread or went elsewhere. A formation energy has the Fermi level at the same method's conduction edge, counts O from ½O₂ at rest, and has Kumagai and Oba's correction for a charge's images. A level (q/q′) is the Fermi level at which those charges' lowest forms tie. Unless they say otherwise, levels are counted from the same method's conduction edge in the perfect cell, with its atoms at rest, so a positive one is in the band. The valence edge is that cell's highest filled level, and a level under it means that the holes would rather be in the band. Two charges' forms may lie at different places, and what is calculated from both then includes the energy of that move. A site that has no such form, as one that traps nothing, has no value. Two sites that lead to one form count once. The methods share their sites, so they can agree on a difference that is only the sites' scatter. At 30 sites of ten such defects in three compositions, r²SCAN's search was repeated with up to twice the starts and other random shakes. Of their 55 forms, 51 kept their energy within 0.05 eV. The other four differed by 0.3 to 0.5 eV (20 to 35% of r²SCAN's mean gap), two each way, so a search can miss a lower form. In cells four times as large, relaxed again in r²SCAN at the lower cutoff and with no new search, 55 formation energies moved by 0.13 eV, and 39 levels by 0.12 (root mean squares; both about 9% of that gap). Those of charged added O, of two holes and of two trapped electrons moved by up to 0.5. At the same structures, 16 r²SCAN levels differed in VASP by 0.04 eV, and 47 formation energies by 0.08 (root mean squares; 3 and 6% of that gap). From each method's conduction edge, 27 two-electron levels of added O, and of N, F or Cl in an O's place, lay on average 0.60 eV higher in r²SCAN than in the RPA with G₀W₀'s edge, and 0.42 higher in HSE06 (20 and 14% of G₀W₀'s gap). DD-PBE0's and HISS's differed from the RPA's by 2 and 4% of it (root mean squares). No energy or level of this defect in an amorphous film was compared with a measurement, so those and their trends with composition are unchecked. We found no sound measured energy of a peroxide of In, Ga or Zn. In crystals, the enthalpies of making Li₂O₂, SrO₂ and BaO₂ from their metals' oxides and O₂ were compared with measured ones, at 298 K and with r²SCAN's harmonic modes. HSE06's were too high by 0.29 eV for each added O (a root mean square; 49% of their size), which misses our bar of 0.2 eV, DD-PBE0's by 49%, HISS's by 41% and r²SCAN's by 27%. HSE06's changes between metals were off by 17% of the measured changes, within our bar of 50%. HSE06's gap of amorphous InGaZnO₄ is 21% under measured ones, and DD-PBE0's and HISS's are 8 to 9% over."], "members": [{"member": "In:Ga:Zn = 5:1:3, cooled at 10 K/ps", "note": "Over 10 of 12 sites, with a standard error of about 0.12. Hops were searched at 12 sites, which lets a form settle lower.", "r²SCAN": -0.54, "HSE06": -0.6, "DD-PBE0": -1.25, "HISS": -1.53, "HSE06, relaxed": -0.67}, {"member": "In:Ga:Zn = 5:1:6, cooled at 10 K/ps", "note": "Over 12 of 14 sites, with a standard error of about 0.09. Hops were searched at 14 sites, which lets a form settle lower.", "r²SCAN": -0.51, "HSE06": -0.61, "DD-PBE0": -1.28, "HISS": -1.56, "HSE06, relaxed": -0.69}], "agreement": {"margin": 0.17, "all methods": {"on_each_member's_sign": {"agree": 2, "disagree": 0}, "on_each_pair's_order": {"agree": 0, "disagree": 0, "too_close_to_tell": 1}}, "HSE06 against r²SCAN": {"on_each_member's_sign": {"agree": 2, "disagree": 0}, "on_each_pair's_order": {"agree": 0, "disagree": 0, "too_close_to_tell": 1}, "mean_difference": -0.08, "mean_absolute_difference_as_percent_of_the_mean_size": 15.2, "mean_absolute_difference_in_changes_between_members_as_percent_of_their_mean_size": null}, "DD-PBE0 against r²SCAN": {"on_each_member's_sign": {"agree": 2, "disagree": 0}, "on_each_pair's_order": {"agree": 0, "disagree": 0, "too_close_to_tell": 1}, "mean_difference": -0.74, "mean_absolute_difference_as_percent_of_the_mean_size": 141.0, "mean_absolute_difference_in_changes_between_members_as_percent_of_their_mean_size": null}, "HISS against r²SCAN": {"on_each_member's_sign": {"agree": 2, "disagree": 0}, "on_each_pair's_order": {"agree": 0, "disagree": 0, "too_close_to_tell": 1}, "mean_difference": -1.02, "mean_absolute_difference_as_percent_of_the_mean_size": 194.3, "mean_absolute_difference_in_changes_between_members_as_percent_of_their_mean_size": null}, "HSE06, relaxed against r²SCAN": {"on_each_member's_sign": {"agree": 2, "disagree": 0}, "on_each_pair's_order": {"agree": 0, "disagree": 0, "too_close_to_tell": 1}, "mean_difference": -0.155, "mean_absolute_difference_as_percent_of_the_mean_size": 29.5, "mean_absolute_difference_in_changes_between_members_as_percent_of_their_mean_size": null}}}]}